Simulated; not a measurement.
{"formula": "Sr3Mg7Ag2", "space_group": "R-3m", "property": "plasma frequency and Fermi velocity", "method": {"name": "r²SCAN", "program": "The DFT code and BoltzTraP2 26.3.1", "known_error": "In our tests on 28 metals, its plasma frequencies missed the measured ones by 13% in the median and were mostly too high, most of all in the magnets Fe and FeSn, at 1.7 and 2.6 times the measured."}, "notes": ["BoltzTraP2 interpolated the bands from 11473 irreducible k-points. The sums over the Fermi surface are at 300 K, without spin–orbit coupling. The plasma frequency is Drude's, unscreened. All electrons are taken to have one mean free path λ, which isn't calculated. Correlations that make electrons heavier are left out."], "structure": {"cell": {"a": 6.304, "c": 29.152}, "sites": [["Sr", "3a", 0, 0, 0], ["Sr", "6c", 0, 0, 0.1445], ["Mg", "3b", 0, 0, 0.5], ["Mg", "18h", 0.1667, 0.8333, 0.2581], ["Ag", "6c", 0, 0, 0.3333]], "relaxed_in": "r²SCAN", "starting_structure": "a calculated one from the Alexandria database"}, "values": {"plasma_frequency_eV": 4.17, "rms_fermi_velocity_1e5_m_per_s": 5.21, "resistivity_times_mean_free_path_1e-16_ohm_m2": 17.0, "lowest_plasma_frequency_eV": 3.82, "highest_plasma_frequency_eV": 4.79, "resistivity_times_mean_free_path_along_best_axis_1e-16_ohm_m2": 13.2, "resistivity_times_mean_free_path_along_worst_axis_1e-16_ohm_m2": 19.8}, "ground_state": {"method": "r²SCAN", "program": "dft", "energy_above_hull_meV_per_atom": 28, "magnetic_order": "none"}, "notes_on_the_results": {"notes": ["The plasma frequency is 3.82 eV in the ab plane and 4.79 along c, with a root mean square of 4.17. On their own k-mesh, these sums have 0.68 states per eV and atom at the Fermi level.", "The resistivity times λ is 19.8 × 10⁻¹⁶ Ω m² in the ab plane and 13.2 along c, with a harmonic mean of 17.0."]}, "run_times": {"this_property": ["r²SCAN single point with band energies, 22 runs (12 atoms, 196 k-points): from 7 s (bands at 35 k-points) to 58 s (bands at 1,434 k-points) on 16 vCPUs (AMD EPYC), summing to 13 min.", "BoltzTraP2, band interpolation and Boltzmann transport, 5 runs (12 atoms, 9 bands): from 3 s (35 irreducible k-points) to 12 s (1,248 irreducible k-points) on 4 vCPUs (AMD EPYC), summing to 37 s.", "BoltzTraP2, band interpolation and Boltzmann transport, 2 runs (12 atoms, 9 bands): 78 s (3,818 irreducible k-points) and 9.7 min (11,473 irreducible k-points) on 32 vCPUs (AMD EPYC).", "Together these used 9.4 vCPU-hours."]}}